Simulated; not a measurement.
{"formula": "SrPaNbO6", "space_group": "P-31c", "property": "band gap", "method": {"name": "HSE06, without phonons or spin–orbit coupling, but for the values that name the coupling", "program": "dft", "known_error": "In our three tests on gaps that end in an empty f level, HSE06 without spin–orbit coupling lay 0 to 1.1 eV above the measured optical gap."}, "notes": ["HSE06's band edges were sought on its k-mesh, at points where the ground state's bands lie at or near their edges, and where its own levels pointed to a narrower gap. So a place that symmetry doesn't fix is usually taken from those bands, and is only rough.", "The change that spin–orbit coupling makes to the gap is from HSE06 made self-consistent with it.", "Coordinates of k are in the reciprocal axes of the conventional cell.", "The remaining notes are on the crystal's structure and ground state.", "Few compounds of Pa have been made, so a missing competing phase is likelier than usual."], "structure": {"cell": {"a": 5.652, "c": 10.201}, "sites": [["Sr", "2b", 0, 0, 0], ["Pa", "2c", "1/3", "2/3", 0.25], ["Nb", "2d", "2/3", "1/3", 0.25], ["O", "12i", 0.023, 0.3839, 0.6443]], "relaxed_in": "r²SCAN", "starting_structure": "a calculated one from the Alexandria database"}, "values": {"band_gap_eV": 4.97, "gap_type": "indirect", "valence_top_at": "near k = (0.33, 0.33, 0.08)", "conduction_bottom_at": "M", "least_direct_gap_eV": 5.09, "least_direct_gap_at": "near k = (0.29, 0.29, 0)", "band_gap_with_spin_orbit_eV": 4.74, "least_direct_gap_with_spin_orbit_eV": 4.82}, "ground_state": {"method": "r²SCAN", "program": "dft", "energy_above_hull_meV_per_atom": 99, "band_gap_eV": 3.8, "band_gap_with_spin_orbit_eV": 3.5, "magnetic_order": "none"}, "run_times": {"this_property": ["HSE06 single point with band energies, 2 runs (18 atoms): 52 s (18 k-points, bands at 5 k-points) and 55 s (32 k-points, bands at 2 k-points) on 16 vCPUs (Intel Xeon).", "HSE06+SOC single point with band energies (18 atoms, 18 k-points, bands at 5 k-points): 5.2 min on 16 vCPUs (Intel Xeon).", "Together these used 1.9 vCPU-hours."]}}